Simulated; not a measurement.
{"formula": "LaPdCuAs2", "space_group": "I-4m2", "property": "relaxed structure and formation energy", "method": {"name": "r²SCAN", "program": "dft", "known_error": "On compounds other than oxides and halides in our tests, it missed measured formation enthalpies by 0.06 eV per atom and volumes by 1.6% on average. Its competing phases and elements may have used any of our builds. Put on one zero, their energies agreed within 0.13 meV per atom in nine of ten, but about one magnetic run in fifty ended in another state."}, "notes": ["A learned potential took the relaxation's first steps, and DFT finished it. No distortion of lower symmetry was looked for, except any that an order of spins or orbitals brings, so the crystal may be unstable against one.", "The hull is built from a list of measured and predicted phases of these elements, in the same method. Most of those were relaxed by a learned potential and then loosely by DFT, which in a few left the potential's cell as it was.", "In our tests the cohesive energies of 22 transition metals missed by 0.4 eV per atom on average, and a compound carries its elements' errors in proportion.", "The states at the Fermi level are averaged over about 0.1 eV.", "Our list of phases has no other structure of this formula, so none was compared."], "structure": {"cell": {"a": 4.165, "c": 11.073}, "sites": [["La", "2a", 0, 0, 0], ["Pd", "2c", 0, 0.5, 0.25], ["Cu", "2d", 0, 0.5, 0.75], ["As", "4e", 0, 0, 0.376]], "relaxed_in": "r²SCAN", "before_relaxation": {"source": "a calculated one from the Alexandria database", "space_group": "I-4m2", "cell": {"a": 4.176, "c": 11.183}, "sites": [["La", "2a", 0, 0, 0], ["Pd", "2c", 0, 0.5, 0.25], ["Cu", "2d", 0, 0.5, 0.75], ["As", "4e", 0, 0, 0.3778]]}}, "values": {"formation_energy_eV_per_atom": -0.85, "energy_above_hull_meV_per_atom": 58, "cohesive_energy_eV_per_atom": 4.38, "band_gap_eV": 0.0, "states_at_fermi_level_per_eV_per_atom": 0.48, "unenhanced_sommerfeld_coefficient_mJ_per_K2_per_mol_of_atoms": 1.14, "density_g_per_cm3": 7.93, "volume_Å3_per_atom": 19.21, "magnetic_order": "none", "dimensions_of_bonding": 3, "is_polar": false, "nearest_neighbours_Å": {"Cu–As": 2.51, "Pd–As": 2.51, "La–As": 3.25}, "neighbours": {"La": "8 As at 3.25 Å, 4 Pd at 3.46 Å and 4 Cu at 3.46 Å", "Pd": "4 As at 2.51 Å, 4 Cu at 2.95 Å and 4 La at 3.46 Å [PdAs₄ tetrahedron]", "Cu": "4 As at 2.51 Å, 4 Pd at 2.95 Å and 4 La at 3.46 Å [CuAs₄ tetrahedron]", "As": "2 Pd at 2.51 Å, 2 Cu at 2.51 Å, 1 As at 2.75 Å and 4 La at 3.25 Å"}, "lowest_mixture_of_other_formulas": [{"formula": "LaCu2As2", "space_group": "Pnma", "share_of_atoms": 0.5, "formation_energy_eV_per_atom": -0.802, "structure_is_by_analogy": true}, {"formula": "LaPd2As2", "space_group": "P4/nmm", "share_of_atoms": 0.5, "formation_energy_eV_per_atom": -1.013, "structure_is_by_analogy": true}], "energy_above_that_mixture_meV_per_atom": 58}, "notes_on_the_results": {"notes": ["Through its 8 As, La shares faces with 4 La, edges with 4 La, 4 Pd and 4 Cu, and corners with 8 Pd and 8 Cu. Through its 4 As, Pd shares edges with 4 La and 4 Cu, and corners with 8 La and 4 Pd (Pd–As–Pd 112°). Through its 4 As, Cu shares edges with 4 La and 4 Pd, and corners with 8 La and 4 Cu (Cu–As–Cu 112°).", "The formation energy is relative to double hcp La, fcc Pd (ferromagnetic in r²SCAN, unlike the real metal; the moments lower that metal by about 10 meV per Pd atom), fcc Cu and black As (not its usual form).", "No lower state came from starting with parallel or opposed spins."]}, "run_times": {"relaxation_and_ground_state": ["The learned potential PET-MAD, first guess at the structure, which DFT may not use (5 atoms): 16 s on 4 vCPUs (AMD EPYC).", "r²SCAN single point, 10 runs: from 7 s (5 atoms, 392 k-points, light settings) to 48 s (10 atoms, 200 k-points, spin-polarised, light settings) on 4 vCPUs, summing to 2.8 min.", "r²SCAN single point (10 atoms, 288 k-points, spin-polarised, light settings): 19 s on 16 vCPUs (AMD EPYC).", "r²SCAN relaxation (5 atoms, 400 k-points, 6 steps): 21 s on 4 vCPUs (Intel Xeon).", "r²SCAN single point with band energies (5 atoms, 512 k-points, bands at 187 k-points): 31 s on 4 vCPUs (Intel Xeon).", "Together these used 21 vCPU-minutes."]}}